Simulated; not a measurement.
{"formula": "HfZr2Se6", "space_group": "P-31m", "property": "relaxed structure and formation energy", "method": {"name": "r²SCAN+rVV10", "program": "dft", "known_error": "On layered crystals in our tests, it missed measured formation enthalpies by 0.08 eV per atom and volumes by 1.9% on average. Its competing phases and elements may have used any of our builds. Put on one zero, their energies agreed within 0.13 meV per atom in nine of ten, but about one magnetic run in fifty ended in another state."}, "notes": ["A learned potential took the relaxation's first steps, and DFT finished it. No distortion of lower symmetry was looked for, except any that an order of spins or orbitals brings, so the crystal may be unstable against one.", "The values with spin–orbit coupling rest on a further run, with no atom moved. All the others leave it out.", "The hull is built from a list of measured and predicted phases of these elements, in the same method. Most of those were relaxed by a learned potential and then loosely by DFT, which in a few left the potential's cell as it was.", "In our tests the cohesive energies of 22 transition metals missed by 0.4 eV per atom on average, and a compound carries its elements' errors in proportion.", "The formation energy is relative to hcp Hf, ω-Zr (lower in r²SCAN+rVV10 than its usual form) and trigonal Se.", "Our list of phases has no other structure of this formula, so none was compared.", "With spin–orbit coupling a gap in r²SCAN+rVV10 is usually too narrow, so it needn't be nearer the real one than the gap without."], "caution": "Some of these results are doubtful; see the notes after them.", "values": {"formation_energy_eV_per_atom": -1.561, "energy_above_hull_meV_per_atom": 0, "cohesive_energy_eV_per_atom": 5.43, "band_gap_eV": 0.65, "gap_is_direct": false, "least_direct_gap_eV": 1.43, "density_g_per_cm3": 6.04, "volume_Å3_per_atom": 25.49, "magnetic_order": "none", "formation_energy_with_spin_orbit_eV_per_atom": -1.56, "band_gap_with_spin_orbit_eV": 0.51, "least_direct_gap_with_spin_orbit_eV": 1.3, "dimensions_of_bonding": 2, "is_polar": false, "nearest_neighbours_Å": {"Hf–Se": 2.67, "Zr–Se": 2.69}, "neighbours": {"Hf": "6 Se at 2.67 Å [HfSe₆ octahedron]", "Zr": "6 Se at 2.69 Å [ZrSe₆ octahedron]", "Se": "1 Hf at 2.67 Å and 2 Zr at 2.69 Å"}, "shortest_distances_of_other_pairs_Å": {"Hf–Zr": 3.78, "Zr–Zr": 3.78}, "lowest_mixture_of_other_formulas": [{"formula": "ZrSe2", "space_group": "P-3m1", "share_of_atoms": 0.667, "formation_energy_eV_per_atom": -1.57, "structure_is_from": "the Materials Project"}, {"formula": "HfSe2", "space_group": "P-3m1", "share_of_atoms": 0.333, "formation_energy_eV_per_atom": -1.545, "structure_is_from": "the Materials Project"}], "energy_above_that_mixture_meV_per_atom": 0}, "structure": {"cell": {"a": 6.54, "c": 6.192}, "sites": [["Hf", "1a", 0, 0, 0], ["Zr", "2c", "1/3", "2/3", 0], ["Se", "6k", 0.3306, 0, 0.2528]], "relaxed_in": "r²SCAN+rVV10", "before_relaxation": {"source": "a calculated one from the Alexandria database", "space_group": "P-31m", "cell": {"a": 6.567, "c": 6.732}, "sites": [["Hf", "1a", 0, 0, 0], ["Zr", "2c", "1/3", "2/3", 0], ["Se", "6k", 0.3301, 0, 0.2357]]}}, "notes_on_the_results": {"notes": ["With a gap as narrow as this crystal's, r²SCAN+rVV10 can put the wrong valley lowest, as it does in Ge.", "Through its 6 Se, Hf shares edges with 6 Zr. Through its 6 Se, Zr shares edges with 3 Hf and 3 Zr.", "The strongest bonds, judged by their lengths, form layers, and the shortest contact between those is Se–Se at 3.75 Å.", "No moments survive from a start with parallel spins.", "The band gap is indirect, from a point near k = (0.08, 0, 0) to L. The least direct gap lies at a point near k = (0.54, −0.17, 0.22). Here k is in the reciprocal axes of the conventional cell.", "At its size, the gap in r²SCAN+rVV10 is typically 20 to 40% too narrow, by our tests, and can be under half the real one."]}, "run_times": {"relaxation_and_ground_state": ["The learned potential PET-MAD, first guess at the structure, which DFT may not use (9 atoms): 10 s on 4 vCPUs (AMD EPYC).", "r²SCAN+rVV10 single point, 3 runs (9 atoms): from 7 s (4×4×4 k-mesh) to 14 s (4×4×4 k-mesh, spin-polarised) on 4 vCPUs (AMD EPYC), summing to 34 s.", "r²SCAN+rVV10 relaxation, 2 runs (9 atoms): 8 s (192 k-points, 2 steps) and 17 s (96 k-points, 7 steps) on 16 vCPUs (AMD EPYC).", "r²SCAN+rVV10 single point with band energies (9 atoms, 5×5×5 k-mesh, bands at 81 k-points): 9 s on 16 vCPUs (AMD EPYC).", "r²SCAN+rVV10 single point with band energies, 2 runs (9 atoms, 5×5×5 k-mesh): 11 s (bands at 54 k-points) and 11 s (bands at 21 k-points) on 4 vCPUs (AMD EPYC).", "r²SCAN+rVV10+SOC single point with band energies, 2 runs (9 atoms, 4×4×4 k-mesh): 11 s (bands at 12 k-points) and 12 s (with a search for the band edges over many further k-points) on 16 vCPUs (AMD EPYC).", "Together these used 20 vCPU-minutes."]}}